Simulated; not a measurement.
{"formula": "TiRhPtIn", "space_group": "I-4m2", "property": "surface energy and work function", "of": {"face": "(1 0 1)", "terminations": ["Ti, with Rh at 0.90 Å beneath it as cut", "Pt, with In at 0.90 Å beneath it as cut"]}, "method": {"name": "r²SCAN on a slab", "program": "dft", "known_error": "In our r²SCAN tests, work functions were 0.2 eV too low on average and up to 0.7 (37 faces of 16 crystals), and five elements' mean surface energies within 21% of measurement; compounds' are untested."}, "notes": ["The surface stress is rough: in our test on one face of a metal, it went from 0.8 to 1.9 N/m with the mesh and the thickness.", "The cut breaks 17.1 Ti–Pt (2.78 Å), 11.4 Rh–Pt (2.91 Å), 11.4 Ti–In (2.91 Å), 5.7 Pt–In (2.78 Å), 5.7 Rh–In (2.78 Å) and 5.7 Ti–Rh (2.78 Å) bonds per nm², for the two new faces together.", "The slab's two sides differ, so its energy and stress are their means, and any pair of numbers is in the order of the terminations.", "The slab is bare and stoichiometric. A learned potential (PET-OMat) chose its cut and starting positions, from which r²SCAN relaxed it, with its middle held. A reconstruction may have been missed, and no other thickness was tried.", "The values leave out spin–orbit coupling."], "structure": {"cell": {"a": 4.113, "c": 7.495}, "sites": [["Ti", "2a", 0, 0, 0], ["Rh", "2c", 0, 0.5, 0.25], ["Pt", "2d", 0, 0.5, 0.75], ["In", "2b", 0, 0, 0.5]], "relaxed_in": "r²SCAN", "starting_structure": "a calculated one from the Alexandria database", "slab": {"atoms": 16, "thickness_A": 14.4, "surface_cell": {"a": 4.11, "b": 4.74, "gamma": 115.7}}}, "values": {"mean_surface_energy_J_per_m2": 1.93, "work_function_eV": [3.17, 4.31], "mean_tensile_surface_stress_averaged_over_directions_N_per_m": 1.1, "outer_atoms_move_out_from_slab_middle_A": [{"Ti": -0.16}, {"Pt": -0.37}]}, "ground_state": {"method": "r²SCAN", "program": "dft", "energy_above_hull_meV_per_atom": 25, "magnetic_order": "none"}, "notes_on_the_results": {"notes": ["Another cut of this face gives 1.88 J/m², as the mean of its two sides."]}, "run_times": {"this_property": ["The learned potential PET-OMat, first guess at the structure, which DFT may not use (4 atoms): 7 s on 4 vCPUs (AMD EPYC).", "The learned potential PET-OMat, screening and relaxations of candidate slabs, 3 runs (at most 112 atoms): from 25 s (1 face) to 1.7 min (13 faces) on 16 vCPUs (AMD EPYC), summing to 2.8 min.", "r²SCAN relaxation in a fixed cell, 5 runs (cell with vacuum): from 22 s (16 atoms, 81 k-points, 5 steps) to 95 s (32 atoms, 40 k-points, 9 steps) on 16 vCPUs, summing to 4.3 min.", "r²SCAN single point, 7 runs: from 16 s (8 atoms, 1,800 k-points) to 2.0 min (32 atoms, 96 k-points, cell with vacuum) on 16 vCPUs, summing to 5.8 min.", "r²SCAN single point, 3 runs (4 atoms): from 1.9 min (3,528 k-points) to 3.3 min (3,480 k-points) on 4 vCPUs (Intel Xeon), summing to 7.1 min.", "Together these used 3.9 vCPU-hours.", "These runs were for 5 cuts of its faces together."]}}